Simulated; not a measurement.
{"formula": "Sc2Zn4Al3", "space_group": "Cmce", "property": "relaxed structure and formation energy", "method": {"name": "r²SCAN", "program": "dft", "known_error": "On alloys and other crystals with few anions or none in our tests, it missed measured formation enthalpies by 0.05 eV per atom and volumes by 1.5% on average. Its competing phases and elements may have used any of our builds. Put on one zero, their energies agreed within 0.13 meV per atom in nine of ten, but about one magnetic run in fifty ended in another state."}, "notes": ["A learned potential took the relaxation's first steps, and DFT finished it. No distortion of lower symmetry was looked for, except any that an order of spins or orbitals brings, so the crystal may be unstable against one.", "The hull is built from a list of measured and predicted phases of these elements, in the same method. Most of those were relaxed by a learned potential and then loosely by DFT, which in a few left the potential's cell as it was.", "In our tests the cohesive energies of 22 transition metals missed by 0.4 eV per atom on average, and a compound carries its elements' errors in proportion.", "The states at the Fermi level are averaged over about 0.1 eV.", "A label such as Zn1 counts that element's sites, in the structure's order.", "The formation energy is relative to hcp Sc (ferromagnetic in r²SCAN, unlike the real metal; the moments lower that metal by about 40 meV per Sc atom), hcp Zn and fcc Al.", "Our list of phases has no other structure of this formula, so none was compared."], "structure": {"cell": {"a": 5.51, "b": 15.069, "c": 7.295}, "sites": [["Sc", "8f", 0, 0.0984, 0.3927], ["Zn", "8e", 0.25, 0.4306, 0.25], ["Zn", "8f", 0, 0.1677, 0.0134], ["Al", "4a", 0, 0, 0], ["Al", "8e", 0.25, 0.2598, 0.25]], "relaxed_in": "r²SCAN", "before_relaxation": {"source": "a calculated one from the Alexandria database", "space_group": "Cmce", "cell": {"a": 5.549, "b": 15.148, "c": 7.385}, "sites": [["Sc", "8f", 0, 0.0993, 0.3927], ["Zn", "8e", 0.25, 0.4317, 0.25], ["Zn", "8f", 0, 0.1686, 0.0155], ["Al", "4a", 0, 0, 0], ["Al", "8e", 0.25, 0.2604, 0.25]]}}, "values": {"formation_energy_eV_per_atom": -0.31, "energy_above_hull_meV_per_atom": 81, "cohesive_energy_eV_per_atom": 3.06, "band_gap_eV": 0.0, "states_at_fermi_level_per_eV_per_atom": 0.59, "unenhanced_sommerfeld_coefficient_mJ_per_K2_per_mol_of_atoms": 1.39, "density_g_per_cm3": 4.74, "volume_Å3_per_atom": 16.83, "magnetic_order": "none", "dimensions_of_bonding": 3, "is_polar": false, "nearest_neighbours_Å": {"Zn–Al": 2.51, "Sc–Zn": 2.96}, "neighbours": {"Sc": "7 Zn at 2.96 to 3.06 Å, 5 Al (2 at 2.98 and 3 at 3.23 Å) and 3 Sc (1 at 3.35 and 2 at 3.45 Å)", "Zn1": "3 Al (2 at 2.51 and 1 at 2.57 Å), 4 Zn (2 at 2.76 and 2 at 2.79 Å) and 4 Sc (2 at 2.98 and 2 at 3.06 Å)", "Zn2": "5 Al (1 at 2.53, 2 at 2.60 and 2 at 2.61 Å), 2 Zn at 2.79 Å and 3 Sc (1 at 2.96 and 2 at 3.03 Å)", "Al1": "6 Zn (4 at 2.51 and 2 at 2.53 Å) and 6 Sc at 3.23 Å [icosahedron]", "Al2": "5 Zn (1 at 2.57, 2 at 2.60 and 2 at 2.61 Å), 2 Al at 2.76 Å and 2 Sc at 2.98 Å"}, "lowest_mixture_of_other_formulas": [{"formula": "Sc2ZnAl5", "space_group": "Pbam", "share_of_atoms": 0.533, "formation_energy_eV_per_atom": -0.47, "structure_is_by_analogy": true}, {"formula": "Sc3Zn17", "space_group": "Im-3", "share_of_atoms": 0.278, "formation_energy_eV_per_atom": -0.263, "structure_is_from": "the Materials Project"}, {"formula": "ScZn3", "space_group": "Pnma", "share_of_atoms": 0.189, "formation_energy_eV_per_atom": -0.359, "structure_is_by_analogy": true}], "energy_above_that_mixture_meV_per_atom": 81}, "notes_on_the_results": {"notes": ["No lower state came from starting with parallel or opposed spins. The first, coarse run had moments, which died in the relaxation."]}, "run_times": {"relaxation_and_ground_state": ["The learned potential PET-MAD, first guess at the structure, which DFT may not use (18 atoms): 11 s on 4 vCPUs (AMD EPYC).", "r²SCAN single point, 2 runs (18 atoms): 16 s (120 k-points, light settings) and 37 s (36 k-points, spin-polarised) on 4 vCPUs (Intel Xeon).", "r²SCAN single point, 9 runs: from 9 s to 30 s (both of those: 18 atoms, 120 k-points, spin-polarised, light settings) on 16 vCPUs, summing to 2.3 min.", "r²SCAN relaxation, 2 runs (18 atoms, 144 k-points, spin-polarised, 6 steps): 37 to 40 s each on 16 vCPUs (AMD EPYC).", "r²SCAN single point with band energies (18 atoms, 160 k-points, bands at 152 k-points): 17 s on 16 vCPUs (AMD EPYC).", "Together these used 67 vCPU-minutes."]}}